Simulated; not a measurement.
{"formula": "Li2IrO3", "space_group": "C2/m", "property": "the elastic constants, and the bulk, shear and Young's moduli", "method": {"name": "small strains, starting from the crystal as relaxed in PBE", "program": "our DFT code", "run_in": "PBE", "as_run": ["Our DFT code strained the relaxed crystal, in PBE."], "by_quantity": ["bulk modulus: PBE, Hill's mean"], "in_general": "The cell is strained slightly along each independent direction, its atoms are relaxed, and the elastic constants are read from the stresses, in the ground state's own method and magnetic order. The moduli are Hill's means for a dense polycrystal at 0 K. They say how a perfect crystal gives at first, and nothing of when it yields or breaks. Our DFT code, VASP or ABINIT gives the forces and stresses, and our own scripts fit the constants to them. Outside our DFT code they also relax the atoms, and they correct VASP's stress for its cutoff."}, "notes": ["Our DFT code strained the relaxed crystal, in PBE."], "values": {"bulk_modulus_in_GPa": 119, "shear_modulus_in_GPa": 55, "Young's_modulus_in_GPa": 143}, "structure": {"cell": {"a": 5.347, "b": 8.495, "c": 5.225, "beta": 110.71}, "sites": [["Li", "2a", 0, 0, 0], ["Li", "2d", 0, 0.5, 0.5], ["Li", "4g", 0, 0.3376, 0], ["Ir", "4h", 0, 0.1553, 0.5], ["O", "4i", 0.2575, 0, 0.7617], ["O", "8j", 0.2562, 0.1747, 0.2811]], "relaxed_in": "PBE", "starting_structure": "a calculated one from the Open Quantum Materials Database"}, "notes_on_the_results": {"notes": ["Elastic constants in GPa (atoms relaxed under strains of about 1%, x along a and y in the plane of a and b): C₁₁ = 222, C₁₂ = 87.3, C₁₃ = 73.6, C₂₂ = 282, C₂₃ = 49.7, C₃₃ = 180, C₄₄ = 45.7, C₅₅ = 35.4, C₆₆ = 62.6, C₁₅ = 27.3, C₂₅ = −10.7, C₃₅ = 13.3, C₄₆ = −1.4.", "A polycrystal, by Hill's mean: bulk modulus 119 GPa, shear modulus 55.2 GPa, Young's modulus 143 GPa, Poisson's ratio 0.30."]}, "run_times": {"this_calculation": ["Our DFT code, PBE relaxation in a fixed cell for the elastic constants, 8 runs (12 atoms, 2,548 k-points): from 46 s (7 steps) to 4.0 min (9 steps) on 16 vCPUs, summing to 14 min."]}}